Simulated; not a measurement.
{"formula": "CsLi2TeCl", "space_group": "I4mm", "property": "orbital make-up of the electronic states", "method": {"name": "r²SCAN+rVV10, with Löwdin's projections of the states", "program": "our DFT code", "known_error": "In our tests on 61 crystals, our DFT code and VASP agreed within 0.05 eV on a centre and 1 point on a share nine times in ten, but another choice of orbitals often changes a share by 10 to 60% of itself, and typically moves a centre by 0.1 eV, or by 0.3 for an early metal's d and 0.7 for a metal's p."}, "notes": ["Our DFT code projects the states on free atoms' orbitals, made orthogonal by Löwdin's method, and our own script averages over energy, so counts and shares are approximate.", "A shell's centre is the mean energy of the middle 80% of its filled states, over all its element's atoms, and its marks are the means around their 10% and 90% points. Its count includes its share of the bonds, so a formally empty shell has one too.", "Energies are from the valence-band top, and states are counted down to −17 eV. A shell may have gaps between its marks, so its centre is a mean and needn't be a level. Weight in a distant band can pull a mark far out, and the centre too.", "The shares of the highest filled and the lowest empty state are means over any states that are degenerate with them. Those within 0.3 eV can differ, since a flatter band nearby can outweigh that state.", "The empty d shell of Cs isn't projected on, so the other atoms' shares take in part of that weight.", "These states are calculated without spin–orbit coupling, which would split Cs 5p and Te 5p.", "The remaining notes are on the crystal's structure and ground state.", "The gap in r²SCAN+rVV10 is typically 20 to 30% too narrow, by our tests.", "With spin–orbit coupling a gap in r²SCAN+rVV10 is usually too narrow, so it needn't be nearer the real one than the gap without."], "caution": "Some of these results are doubtful; see the notes after them.", "structure": {"cell": {"a": 4.517, "c": 13.958}, "sites": [["Cs", "2a", 0, 0, 0], ["Li", "4b", 0, 0.5, 0.2549], ["Te", "2a", 0, 0, 0.6533], ["Cl", "2a", 0, 0, 0.3465]], "relaxed_in": "r²SCAN+rVV10", "starting_structure": "a calculated one from the Alexandria database"}, "values": {"filled_shells": {"Cs 5p": {"electrons_per_atom": 6.0, "centre_eV": -8.37, "lower_mark_eV": -8.7, "upper_mark_eV": -8.2}, "Te 5s": {"electrons_per_atom": 1.8, "centre_eV": -9.36, "lower_mark_eV": -9.6, "upper_mark_eV": -8.3}, "Te 5p": {"electrons_per_atom": 5.4, "centre_eV": -0.76, "lower_mark_eV": -1.4, "upper_mark_eV": -0.2}, "Cl 3p": {"electrons_per_atom": 5.8, "centre_eV": -3.79, "lower_mark_eV": -4.1, "upper_mark_eV": -3.4}}, "shares_within_0.3_eV_of_the_valence_band_top_percent": {"Te 5p": 94, "Cl 3p": 1, "the rest": 5}, "shares_within_0.3_eV_of_the_conduction_band_bottom_percent": {"Te 5s": 6, "Te 5p": 4, "Cl 3p": 1, "the rest": 89}, "shares_of_the_highest_filled_state_percent": {"Te 5p": 96, "the rest": 3}, "shares_of_the_lowest_empty_state_percent": {"Te 5s": 15, "the rest": 85}}, "ground_state": {"method": "r²SCAN+rVV10", "program": "our DFT code", "energy_above_hull_meV_per_atom": 50, "magnetic_order": "none"}, "notes_on_the_results": {"notes": ["The highest energy at which Cs 5p holds most of the states is −8.13 eV, and the next band begins 3.95 eV above that.", "The rest of the states lies in shells that aren't named, such as most elements' outer s, or in no orbital, as between the atoms. At the conduction-band bottom it is so large that the named shells are a poor description. Most metals' empty p shells aren't projected on, so their neighbours' counts and shares take in part of that weight."]}, "run_times": {"this_property": ["Our DFT code, r²SCAN+rVV10 single point with density of states (5 atoms, 6×6×6 k-mesh, 13×13×13 k-mesh for the density of states): 15 s on 16 vCPUs (Intel Xeon)."]}}